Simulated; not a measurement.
{"formula": "Rb2AuF6", "space_group": "C2/m", "property": "a calculation that gave no result", "of": {"calculation": "magnetocrystalline anisotropy", "settings": {"functional": "r2SCAN", "self-consistent": false}}, "method": {"name": "magnetocrystalline anisotropy, for the crystal as relaxed in r²SCAN", "program": "dft"}, "notes": ["The remaining notes are on the crystal's structure and ground state.", "r²SCAN can choose the wrong magnetic order, or give one to a crystal that really has none."], "caution": "The crystal's structure or ground state is in some doubt; see the notes after the results.", "structure": {"cell": {"a": 10.746, "b": 5.869, "c": 4.772, "beta": 89.87}, "sites": [["Rb", "4i", 0.3278, 0, 0.7151], ["Au", "2a", 0, 0, 0], ["F", "4i", 0.1755, 0, 0.2217], ["F", "8j", 0.0735, 0.2396, 0.7728]], "relaxed_in": "r²SCAN", "starting_structure": "a calculated one from the Alexandria database"}, "ground_state": {"method": "r²SCAN", "program": "dft", "energy_above_hull_meV_per_atom": 0, "magnetic_order": "antiferromagnetic"}, "notes_on_the_results": {"notes": ["The anisotropy is not settled, since second variation couldn't be solved, and self-consistent runs alone aren't made for an order of so low a symmetry. The finest k-mesh has 36 points, with a smearing of 0.05 eV.", "The remaining notes are on the crystal's structure and ground state.", "Without a U, the gap in r²SCAN of a compound with moments on an open d shell can be several times too narrow."]}, "run_times": {"this_calculation": ["r²SCAN single point with force-theorem magnetic anisotropy, stopped by an error (18 atoms, 36 k-points, spin-polarised): 33 s on 16 vCPUs (Intel Xeon).", "r²SCAN single point (18 atoms, 36 k-points, spin-polarised): 58 s on 4 vCPUs (Intel Xeon).", "pymatgen, Ewald sums of magnetic dipoles: 1 s on 4 vCPUs (Intel Xeon).", "Together these used 13 vCPU-minutes."]}}